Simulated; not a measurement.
{"formula": "LaNi2Al", "space_group": "Pmma", "property": "Bader charges", "method": {"name": "r²SCAN, with Bader's analysis of the density", "program": "our DFT code", "known_error": "In our tests on over 100 crystals, our DFT code's and VASP's mean charges of an element differed by 0.01 e in the median, and by about 0.3 e at most, in perchlorates, where our DFT code's match a calculation with all the electrons."}, "notes": ["Sites are numbered by element in the order of the structure's list, and are given only where an element's atoms differ by 0.05 e or more.", "A Bader charge is not an oxidation state: in a salt it's usually smaller, and in an alloy it also counts how the atoms share the space.", "Our own script averages the atoms' charges, and gives any maximum of the density on a bond between two like atoms of a non-metal or metalloid to those atoms.", "Electrons between the atoms, as in an electride, count as an atom's unless the density has a maximum there."], "values": {"mean_charges_e": {"La": 1.3, "Ni": -0.92, "Al": 0.53}, "charges_of_unlike_sites_e": {"Ni1": -0.7, "Ni2": -1.13}, "mean_basin_volumes_Å3": {"La": 22.1, "Ni": 16.2, "Al": 17.1}}, "structure": {"cell": {"a": 5.219, "b": 4.058, "c": 6.774}, "sites": [["La", "2e", 0.25, 0, 0.2938], ["Ni", "2b", 0, 0.5, 0], ["Ni", "2e", 0.25, 0, 0.88], ["Al", "2f", 0.25, 0.5, 0.6879]], "relaxed_in": "r²SCAN", "starting_structure": "a calculated one from the Alexandria database"}, "ground_state": {"method": "r²SCAN", "program": "our DFT code", "energy_above_hull_meV_per_atom": 53, "magnetic_order": "none"}, "notes_on_the_results": {"notes": ["The remaining notes are on the crystal's structure and ground state.", "The crystal lies 53 meV per atom above another structure of this formula, one from Alexandria in space group R-3m."]}, "run_times": {"this_property": ["Our DFT code, r²SCAN single point with Bader charges (8 atoms, 600 k-points): 48 s on 4 vCPUs (Intel Xeon)."]}}